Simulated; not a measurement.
{"formula": "TiV4Fe5", "space_group": "P4/mmm", "property": "orbital make-up of the electronic states", "method": {"name": "r²SCAN, with Löwdin's projections of the states", "program": "our DFT code", "known_error": "In our tests on 61 crystals, our DFT code and VASP agreed within 0.05 eV on a centre and 1 point on a share nine times in ten, but another choice of orbitals often changes a share by 10 to 60% of itself, and typically moves a centre by 0.1 eV, or by 0.3 for an early metal's d and 0.7 for a metal's p."}, "notes": ["Our DFT code projects the states on free atoms' orbitals, made orthogonal by Löwdin's method, and our own script averages over energy, so counts and shares are approximate.", "A shell's centre is the mean energy of the middle 80% of its filled states, over all its element's atoms, and its marks are the means around their 10% and 90% points. Its count includes its share of the bonds, so a formally empty shell has one too.", "Energies are from the Fermi level, and states are counted down to −12 eV, or −17 for Ti 3d and V 3d. A shell may have gaps between its marks, so its centre is a mean and needn't be a level. Weight in a distant band can pull a mark far out, and the centre too.", "Densities of states are of both spins, and are converged to about 5%, except beside narrow peaks and in dips. Those at the Fermi level are averaged over about 0.1 eV, so beside a steep edge they take in its tail.", "The rest of the states lies in shells that aren't named, such as most elements' outer s, or in no orbital, as between the atoms. Most metals' empty p shells aren't projected on, so their neighbours' counts and shares take in part of that weight.", "The remaining notes are on the crystal's structure and ground state.", "r²SCAN puts the magnetic metals Cr, Fe and Co too low in energy beside many of their compounds, so one that has been made can seem unstable, most of all where that element is among its competing phases.", "r²SCAN can give a metal moments that are too large, or that the real one lacks, and can choose the wrong order."], "values": {"filled_shells": {"Ti 3d": {"electrons_per_atom": 2.9, "centre_eV": -2.11, "lower_mark_eV": -4.0, "upper_mark_eV": -0.6}, "V 3d": {"electrons_per_atom": 3.9, "centre_eV": -2.4, "lower_mark_eV": -4.3, "upper_mark_eV": -0.7}, "Fe 3d": {"electrons_per_atom": 6.7, "centre_eV": -2.87, "lower_mark_eV": -4.3, "upper_mark_eV": -1.1}}, "states_at_the_fermi_level_per_eV_per_atom": 0.74, "mean_states_per_eV_per_atom_in_ranges_from_the_fermi_level": {"−1.5 to 0 eV": 0.83, "−0.3 to 0 eV": 0.69, "0 to 0.3 eV": 0.85, "0 to 1.5 eV": 1.33}, "shares_at_the_fermi_level_percent": {"V 3d": 43, "Fe 3d": 37, "Ti 3d": 7, "the rest": 13}, "states_at_the_fermi_level_per_eV_per_atom_of_its_element": {"Ti 3d": 0.5, "V 3d": 0.79, "Fe 3d": 0.55}}, "structure": {"cell": {"a": 2.947, "c": 14.772}, "sites": [["Ti", "1a", 0, 0, 0], ["V", "2g", 0, 0, 0.2022], ["V", "2g", 0, 0, 0.401], ["Fe", "1d", 0.5, 0.5, 0.5], ["Fe", "2h", 0.5, 0.5, 0.107], ["Fe", "2h", 0.5, 0.5, 0.3027]], "relaxed_in": "r²SCAN", "starting_structure": "a calculated one from the Alexandria database"}, "ground_state": {"method": "r²SCAN", "program": "our DFT code", "energy_above_hull_meV_per_atom": 45, "magnetic_order": "ferrimagnetic"}, "notes_on_the_results": {"notes": ["Within 1.5 eV of the Fermi level the density of states, per eV and atom and averaged over about 0.1 eV, is highest (1.84) at the upper end of that range. Within 1.5 eV of the Fermi level it is lowest (0.47) at −0.35 eV."]}, "run_times": {"this_property": ["Our DFT code, r²SCAN single point with density of states (10 atoms, 432 k-points, 2,420-point k-mesh for the density of states, spin-polarised): 45 s on 16 vCPUs (AMD EPYC)."]}}